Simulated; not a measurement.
{"formula": "Ba2Si3O8", "space_group": "P2_1", "property": "point defect", "of": {"defect": "interstitial H"}, "method": {"name": "r²SCAN supercell at one k-point, searched from several starting structures in PBEsol, relaxed in VASP, given its energies by single points in our DFT code, corrected for its size, and set against HSE06's band edges, with VASP's changes of energy in a larger supercell of 208 atoms", "program": "VASP 6.6.1 for the supercells' structures, with our DFT code for their energies, our DFT code for the band edges and the permittivity, and pydefect 0.10.1 for the correction", "known_error": "Hydrogen's levels were 0.07 eV from measured ones on average in eight semiconductors, though in wide gaps it came out deep where a shallow state is also seen; formation energies were 0.5 eV off for Schottky and Frenkel pairs, nearly all in halides, and a like calculation of neutral oxygen vacancies was 0.8 eV off; those tests had no larger supercell. All those tests but the oxygen vacancies' had VASP's energies for the supercells, and not our DFT code's. The cells weren't relaxed again in our DFT code, which would usually change the energies only slightly."}, "notes": ["Charges from +1 to −1 were calculated, in a supercell of 104 atoms whose images lie 9.4 Å apart. There, at one mean-value k-point, away from Γ, VASP relaxed 41 defect structures with PBEsol, and then, with r²SCAN, the best at each charge that the defect held. A relaxation stops, often at its first step in the second functional, once it is predicted to gain under 4 meV more in the first or 8 meV in the second, and that gain is counted. One that runs out of steps may have up to 50 meV left. The size correction (after Kumagai and Oba) uses a static permittivity of 6.8 to 10.0 by axis.", "Only its likeliest places were calculated, so a lower one may have been missed. Only the nearest neighbours are listed, so longer bonds may be left out. HSE06 often makes so wide a gap too narrow, by a few tenths of an eV or, in the widest, by over 2 eV, so levels may lie further from one edge or both than is given, and one just inside the true gap may be missed. The edges' error also passes into the formation energies of charged states, and of those with a shallow or localised carrier.", "The remaining notes are on the crystal's structure and ground state.", "The gap in r²SCAN is typically 20 to 30% too narrow, by our tests."], "values": {"host_band_gap_eV": 6.28, "stable_charges": [1, -1], "transition_levels": [{"charges": "+1/-1", "above_valence_band_eV": 4.24, "below_conduction_band_eV": 2.05}], "formation_energy_with_fermi_level_at_valence_band_top_eV": {"+1": -2.29, "-1": 6.18}, "formation_energy_with_fermi_level_in_mid_gap_eV": 0.85, "growth_for_these_energies": {"favours_the_defect": "most", "chemical_potentials_from_elements_at_0_K_eV": {"H": -0.71}, "in_equilibrium_with": ["H₂ gas at 1000 K and 1 bar"]}}, "structure": {"cell": {"a": 12.47, "b": 4.693, "c": 13.992, "beta": 93.49}, "sites": [["Ba", "2a", 0.0819, 0, 0.1107], ["Ba", "2a", 0.083, 0.9547, 0.6112], ["Ba", "2a", 0.356, 0.4678, 0.5308], ["Ba", "2a", 0.3568, 0.4554, 0.0329], ["Si", "2a", 0.1498, 0.0221, 0.3886], ["Si", "2a", 0.1506, 0.9311, 0.8884], ["Si", "2a", 0.2236, 0.4323, 0.7752], ["Si", "2a", 0.224, 0.5289, 0.2758], ["Si", "2a", 0.4715, 0.5256, 0.812], ["Si", "2a", 0.475, 0.5268, 0.3123], ["O", "2a", 0.0293, 0.9531, 0.4153], ["O", "2a", 0.0309, 0.0097, 0.9152], ["O", "2a", 0.1409, 0.6031, 0.8424], ["O", "2a", 0.1469, 0.356, 0.3475], ["O", "2a", 0.184, 0.8576, 0.2898], ["O", "2a", 0.1898, 0.1003, 0.7923], ["O", "2a", 0.213, 0.4494, 0.1659], ["O", "2a", 0.2135, 0.499, 0.6644], ["O", "2a", 0.2352, 0.9539, 0.9787], ["O", "2a", 0.2347, 0.9815, 0.4778], ["O", "2a", 0.3428, 0.49, 0.8272], ["O", "2a", 0.3457, 0.4971, 0.3253], ["O", "2a", 0.4649, 0.9468, 0.5886], ["O", "2a", 0.4657, 0.9443, 0.0901], ["O", "2a", 0.4962, 0.8587, 0.7855], ["O", "2a", 0.4986, 0.3592, 0.7136]], "relaxed_in": "r²SCAN", "starting_structure": "a calculated one from the Materials Project"}, "ground_state": {"method": "r²SCAN", "program": "our DFT code", "energy_above_hull_meV_per_atom": 0, "magnetic_order": "none"}, "notes_on_the_results": {"notes": ["Aligned by the mean electrostatic potential, HSE06's valence-band top lies 0.80 eV below r²SCAN's, and its conduction-band bottom 0.31 eV above r²SCAN's, whose gap is 5.17 eV with the supercell's settings. Unless it is said below, a deep level stays put while those edges move, so its depth changes by that edge's shift.", "The formation energies and levels are from single points in our DFT code with r²SCAN, at the same k-point, on the structures that VASP relaxed: the perfect cell's and the defect's at charges of +1, 0 and −1. The elements' energies are our DFT code's too, as the chemical potentials are. The structures, the spins, the orbitals that decide which states count and the changes in the larger supercell are VASP's. So are r²SCAN's own gap and band edges above.", "With r²SCAN, VASP also relaxed the states that are stable or nearly so in a larger supercell, of 208 atoms whose images lie 15.6 Å apart, and corrected them likewise. That changed their energies by −0.06 eV at +1, 0.00 eV at 0 and +0.05 eV at −1. The results include those changes, while the structures and any other state's energy are the first cell's. Counting from the valence-band top, the first cell alone gave (+1/−1) at 4.18 eV.", "The level (+1/−1) takes more than one electron at once (negative U), and there the charge 0 lies 1.00 eV higher.", "At a charge of +1, it has 1 O at 0.98 Å. At a charge of −1, it has 1 Si at 1.66 Å.", "With the Fermi level at the valence-band top, the formation energy is 2.95 eV at a charge of 0. By these runs that charge is never stable.", "H₂ is taken as no richer than at 1000 K and 1 bar, and all else is at 0 K. Steam and hydrogen's other gaseous compounds are counted only as solids at 0 K, so in a crystal that hydrogen reduces easily the true formation energy is higher. With the Fermi level less than 2.29 eV above the valence-band top, or less than 0.10 eV below the conduction-band bottom, its energy is below zero, so it would form until it had pushed the Fermi level back."]}, "run_times": {"this_property": ["Our DFT code, r²SCAN single point (52 atoms, 12 k-points): 16 s on 16 vCPUs (AMD EPYC).", "Our DFT code, r²SCAN single point, 4 runs (1 k-point): from 33 s (104 atoms) to 84 s (105 atoms, spin-polarised) on 4 vCPUs (Intel Xeon), summing to 3.3 min.", "Our DFT code, HSE06 single point with band energies (52 atoms, 6 k-points, bands at 6 k-points): 6.8 min on 32 vCPUs (AMD EPYC).", "Our DFT code, r²SCAN single point with band energies (52 atoms, 30 k-points, bands at 4 k-points): 24 s on 16 vCPUs (AMD EPYC).", "Our DFT code, r²SCAN DFPT Γ-point phonons, permittivity and Born charges with their ground state (52 atoms, 12 k-points, further k-points of its own for the field's response): 7.2 min on 16 vCPUs (AMD EPYC).", "pydefect, finite-size charge corrections, 43 runs: 2 to 4 s each on 4 vCPUs, summing to 2.0 min.", "Its runs, timed or not, include those on the perfect crystal, and any on an element, but not those behind its hull of competing phases."]}}